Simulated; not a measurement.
{"formula": "Zn3WN4", "space_group": "I-42m", "property": "quasiparticle band gap", "method": {"name": "G₀W₀ from r²SCAN with the DFT code's correction for the incomplete basis and the self-energy's off-diagonal terms, without phonons or spin–orbit coupling, but for the values that name the coupling", "program": "The DFT code, with the basis correction and the off-diagonal terms from", "known_error": "In our tests on 8 compounds of Zn, G₀W₀ from r²SCAN with the basis correction and the self-energy's diagonal alone missed 4 measured band gaps by 0.3 eV on average (by 11% in the median) and by 0.6 at worst, and was too wide in 3 and too narrow in 1. It lay from 0.13 eV below to 1.20 eV above the 4 measured optical gaps, which excitons can lower, and differed from them by 18% in the median. Spin–orbit coupling was included in those tests. This record also has the off-diagonal terms, which usually narrow the gaps of Zn's oxides. With them and with spin–orbit coupling, in 3 compounds of Zn, G₀W₀ from r²SCAN missed 3 measured band gaps by 0.2 eV on average (by 9% in the median) and by 0.3 at worst, and was too wide in 2 and too narrow in 1."}, "notes": ["For the gap with spin–orbit coupling, each band edge is moved as the coupling moves it in r²SCAN.", "Excitons absorb light below this gap: by some tens of meV in a covalent semiconductor, by up to several tenths of an eV in an oxide, and by 1 to 4 eV where molecular ions or separate groups, such as NO₂⁻ or VO₄³⁻, hold them.", "Coordinates of k are in the reciprocal axes of the conventional cell."], "caution": "Some of these results are doubtful; see the notes after them.", "structure": {"cell": {"a": 4.615, "c": 9.114}, "sites": [["Zn", "2a", 0, 0, 0], ["Zn", "4d", 0, 0.5, 0.25], ["W", "2b", 0, 0, 0.5], ["N", "8i", 0.2341, 0.2341, 0.3813]], "relaxed_in": "r²SCAN", "starting_structure": "a calculated one from the Alexandria database"}, "values": {"band_gap_eV": 3.42, "gap_type": "indirect", "valence_top_at": "zone-boundary point k = (0.5, 0.5, 0.5)", "conduction_bottom_at": "zone-boundary point k = (0, 0, 1)", "least_direct_gap_eV": 3.6, "least_direct_gap_at": "zone-boundary point k = (0, 0, 1)", "numerical_error_eV": 0.25, "quasiparticle_weight_at_valence_top": 0.77, "quasiparticle_weight_at_conduction_bottom": 0.79, "gap_between_the_same_states_in_r²SCAN_eV": 2.5, "gap_between_the_same_states_with_bare_exchange_eV": 10.9, "band_gap_with_spin_orbit_eV": 3.42, "least_direct_gap_with_spin_orbit_eV": 3.53}, "measured": ["Measured on Zn3WN4 (Pmn21): band gap 4.0 eV (powder, diffuse reflectance)."], "ground_state": {"method": "r²SCAN", "program": "dft", "energy_above_hull_meV_per_atom": 11, "band_gap_eV": 2.48, "band_gap_with_spin_orbit_eV": 2.46, "magnetic_order": "none"}, "notes_on_the_results": {"notes": ["In r²SCAN the valence-band top is at a point near k = (0.42, 0, 0), where G₀W₀'s band is too near its own top to tell which is higher.", "On 64 k-points, with the screening and the empty bands cut off at 100 eV, G₀W₀'s gap is an unconverged 3.33 eV between the two states that form the edges with the basis correction, but before the bands mix. Extrapolating the mesh, from 32 and 64 points, changes that by −0.02 eV. The DFT code's own correction for the incomplete basis, taken from two further runs on that finer mesh, one without it and one with it and with the program's own choice of bands and screening cutoff, changes it by +0.16 eV. The self-energy's off-diagonal terms, which let the bands mix, are from one more run on that mesh, and change the gap by −0.05 eV. The numerical error is about ±0.25 eV, mostly from the basis. The basis's share of that error isn't measured for this crystal, but is taken as 40% of the correction, and at least 0.25 eV. That of the mixing isn't estimated, and is left out.", "Where r²SCAN mixes Zn's filled 3d levels into the valence top, the off-diagonal terms can undo part of that and raise the top, though no second code has checked by how much.", "The weights Z, the gaps between the same states and any remark on the bands' order are for the states before they mix.", "The compact d levels of Zn converge very slowly with the basis in GW, so where they form a band edge, the gap rests on the DFT code's correction for that basis, and may be off by a few tenths of an eV. Its accuracy isn't established for Zn, where the error may be larger.", "The quasiparticle equation is linearised, but for the off-diagonal terms' effect, which is the difference between its roots with and without them. The weights Z are from the runs without the basis correction.", "The DFT code gives the quasiparticle levels and their correction for the basis, and our own scripts extrapolate them in k-points and interpolate them onto a denser mesh of k-points.", "The remaining notes are on the crystal's structure and ground state.", "The crystal lies 11 meV per atom above another structure of this formula, one from the Materials Project in space group Pmn2_1."]}, "run_times": {"this_property": ["G₀W₀@r²SCAN quasiparticle energies with their ground state, 2 runs (8 atoms, 255 bands, 100 eV screening cutoff): 12 s (32 k-points) and 23 s (4×4×4 k-mesh) on 4 vCPUs (AMD EPYC).", "r²SCAN single point with band energies, 2 runs (8 atoms, 5×5×5 k-mesh): 6 s (bands at 10 k-points) and 6 s (bands at 2 k-points) on 4 vCPUs (AMD EPYC).", "G₀W₀@r²SCAN quasiparticle energies without the basis correction, with their ground state (8 atoms, 4×4×4 k-mesh, 255 bands, 100 eV screening cutoff): 43 s on 4 vCPUs (Intel Xeon).", "G₀W₀@r²SCAN quasiparticle energies with the basis correction, with their ground state (8 atoms, 4×4×4 k-mesh, 187 bands, 101 eV screening cutoff): 53 s on 4 vCPUs (Intel Xeon).", "G₀W₀@r²SCAN quasiparticle energies with the basis correction and off-diagonal terms, with their ground state (8 atoms, 4×4×4 k-mesh, 187 bands, 101 eV screening cutoff): 48 s on 4 vCPUs (Intel Xeon).", "r²SCAN+SOC single point with band energies (8 atoms, 5×5×5 k-mesh, with a search for the band edges over many further k-points): 8 s on 16 vCPUs (AMD EPYC).", "Together these used 15 vCPU-minutes."]}}